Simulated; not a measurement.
{"formula": "Ca2Ni3AgSb4", "space_group": "P-4m2", "property": "electric field gradients and quadrupole couplings", "method": {"name": "r²SCAN", "program": "our DFT code", "known_error": "In our tests on 74 crystals, 83 quadrupole couplings of various elements lay typically 10% from the measured ones, and within 25% four times in five, though small ones can be far off."}, "notes": ["The gradients are for atoms at rest. Vzz is the tensor's principal value of largest size. A coupling is the size of eQVzz/h, for the isotope's tabulated quadrupole moment Q (Stone, IAEA, INDC(NDS)-0833, 2021). A site's number counts its element's sites in the structure's order.", "Spin–orbit coupling is left out, which can move the gradients at and beside Sb. In our tests it moved some heavy elements' by next to nothing, and Bi's in Bi₂Se₃ by over half."], "caution": "Some of these results are doubtful; see the notes after them.", "values": {"sites": {"Ca": {"Vzz_1e21_V_per_m2": 0.74, "asymmetry": 0.4, "isotope": "43Ca", "quadrupole_coupling_size_MHz": 0.729, "highest_NQR_line_MHz": 0.154}, "Ni1": {"Vzz_1e21_V_per_m2": 0.26, "asymmetry": 0.0, "isotope": "61Ni", "quadrupole_coupling_size_MHz": 1.01, "highest_NQR_line_MHz": 0.505}, "Ni2": {"Vzz_1e21_V_per_m2": -1.69, "asymmetry": 0.24, "isotope": "61Ni", "quadrupole_coupling_size_MHz": 6.62, "highest_NQR_line_MHz": 3.34}, "Ag": {"Vzz_1e21_V_per_m2": -0.73, "asymmetry": 0.0}, "Sb1": {"Vzz_1e21_V_per_m2": -18.1, "asymmetry": 0.0, "Vzz_axis": "along c", "isotope": "121Sb", "quadrupole_coupling_size_MHz": 237, "highest_NQR_line_MHz": 71.2}, "Sb2": {"Vzz_1e21_V_per_m2": -18.5, "asymmetry": 0.0, "Vzz_axis": "along c", "isotope": "121Sb", "quadrupole_coupling_size_MHz": 242, "highest_NQR_line_MHz": 72.7}, "Sb3": {"Vzz_1e21_V_per_m2": -3.19, "asymmetry": 0.77, "Vzz_axis": "along c (towards a neighbouring Ni)", "isotope": "121Sb", "quadrupole_coupling_size_MHz": 41.9, "highest_NQR_line_MHz": 11.5}}}, "structure": {"cell": {"a": 4.464, "c": 10.476}, "sites": [["Ca", "2g", 0, 0.5, 0.248], ["Ni", "1a", 0, 0, 0], ["Ni", "2g", 0, 0.5, 0.6186], ["Ag", "1b", 0.5, 0.5, 0], ["Sb", "1c", 0.5, 0.5, 0.5], ["Sb", "1d", 0, 0, 0.5], ["Sb", "2g", 0, 0.5, 0.8552]], "relaxed_in": "r²SCAN", "starting_structure": "a calculated one from the Alexandria database"}, "ground_state": {"method": "r²SCAN", "program": "our DFT code", "energy_above_hull_meV_per_atom": 79, "magnetic_order": "none"}, "notes_on_the_results": {"notes": ["By Löwdin's projections, Sb1's p orbital along the axis of Vzz holds 1.37 electrons, and the two across it 1.10 each on average; Sb2's p orbital along the axis of Vzz holds 1.37 electrons, and the two across it 1.10 each on average; Sb3's p orbital along the axis of Vzz holds 1.31 electrons, and the two across it 1.34 each on average. These counts move charge from anions to cations, so they compare only between sites with like neighbours, and to about 0.03 electron. In our tests such counts followed large changes of a gradient, but not always those of about 10%.", "The gradient at Ni1 and Ni2 is less sure than the known error says. In our repeats of gradients over 0.3 × 10²¹ V/m² that passed our other checks, our DFT code's and VASP's sizes differed by over a quarter at 17 of 48 sites of Ni and 12 of 44 of Ir, against 4% of all others.", "At Ca, Ni1, Ni2 and Ag, a coarser mesh of k-points may change the gradient by up to a quarter, or by 0.04 × 10²¹ V/m² where it is small."]}, "run_times": {"this_property": ["Our DFT code, r²SCAN single point with electric field gradients (10 atoms, 1,960 k-points): 63 s on 16 vCPUs (Intel Xeon).", "Our DFT code, r²SCAN single point with electric field gradients (10 atoms, 864 k-points): 1.9 min on 4 vCPUs (Intel Xeon).", "Our DFT code, r²SCAN single point (10 atoms, 432 k-points): 2.0 min on 4 vCPUs (Intel Xeon).", "Together these used 33 vCPU-minutes."]}}